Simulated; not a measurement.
{"material": "Pt₃Sn(111) on CaWO₄(001) (scheelite structure)", "family": "metal films on oxides and halides", "design": {"metal": "Pt3Sn(111)", "substrate": "CaWO4(001)"}, "interface": "Pt₃Sn(111) on CaWO₄(001) (scheelite structure)", "metal_structure": "L1₂", "model": "A clean film on a clean face, at 0 K. It is strained to a common cell with at least six of its atoms to a layer, and never to a smaller one or a multiple of that, even where the two lattices match, so it usually meets the face at many different sites. The work of adhesion is the work to part them, or twice the metal's surface energy if that is less. The contact angle follows from it by the Young–Dupré equation.", "method": "r²SCAN+rVV10 with PAW at 450 eV, in the DFT code. The learned potential PET-MAD searched for the face's reconstruction and the film's placing, and DFT relaxed the lowest that it found, with the ceramic's lower half held and the film's outer layers rigid. There is no dipole correction. Each material's crystal and surface energy, and an insulator's band edges, were calculated once beforehand, and aren't among this design's timed runs.", "check_against_measurements": {"summary": "The work of adhesion was compared with published wetting, mostly read at second hand (Harding 1970, Ogino 1973, Li 1992, Gladkikh 2015, and others). Nearly all is of liquid drops, whose works were divided by 0.78, the median ratio of the liquids' measured tensions to the calculated surface energies. On 46 pairs, changes were 0.73 J/m² off, against 0.84 for predicting none, but changes of substrate alone were no better than predicting none, and Fe, Co and Ni on silica came out about 1 J/m² too low. So the least change is supported only for a change of metal. A single contact angle, fitted to all pairs, does better, at 0.60. Pairs that reacted in the laboratory were left out, though some are allowed here, such as Ti on MgO. The angle was not scored, and the height and the barrier are unchecked. Three pairs that were found later, on Y₂O₃ and BaTiO₃, were missed by 0.4 to 0.6 J/m², and leave those figures nearly as they are. Only 16 of the listed crystals were compared, so the rest are unchecked, as are films of Sb, Bi and compounds.", "properties": {"work of adhesion": {"bar": "missed, with an error in a change of 0.73 J/m² where at most 0.45 was allowed, and 73% of signs right where 80% were needed", "least_change_taken_as_resolved": "0.8 J/m²"}}, "failed": {"a work of adhesion's change between two substrates": "an error in a change of 0.68 J/m², against a bar of 0.45 and 0.60 for predicting no change"}}, "warnings": ["To fit the cell, the film is strained by over 7% in one direction, far more than a thick film would hold. The work to part is that strained film's, while the metal's surface energy, which sets the contact angle and caps the work of adhesion, is the unstrained one.", "There is no Hubbard U, and no spin unless the metal is a magnet, so electrons that pass to the oxide's cations are poorly described.", "The film is perfectly ordered, and none of its elements is let gather at a face. Its contact angle is only formal."], "work_of_adhesion_J_per_m2": 0.55, "work_to_part_J_per_m2": 0.55, "work_to_part_before_sides_relax_J_per_m2": 0.68, "work_to_part_by_PET_MAD_J_per_m2": 0.15, "given_back_as_sides_relax_J_per_m2": {"film": 0.02, "ceramic": 0.11}, "contact_angle_degrees": 133, "metal_surface_energy_J_per_m2": 1.71, "ceramic_surface_energy_mean_of_both_faces_J_per_m2": 0.75, "first_layer_above_highest_ceramic_atom_angstrom": 2.61, "first_layer_to_nearest_ceramic_atom": {"Pt–O": {"least_angstrom": 3.05, "mean_angstrom": 3.34, "film_atoms": 6, "film_atoms_near_the_least": 3, "near_means_within_angstrom": 0.35}, "Pt–Ca": {"least_angstrom": 3.43, "mean_angstrom": 4.15, "film_atoms": 6, "film_atoms_near_the_least": 2, "near_means_within_angstrom": 0.35}, "Pt–W": {"least_angstrom": 4.13, "mean_angstrom": 4.6, "film_atoms": 6, "film_atoms_near_the_least": 2, "near_means_within_angstrom": 0.35}, "Sn–O": {"least_angstrom": 2.34, "mean_angstrom": 2.34, "film_atoms": 2, "film_atoms_near_the_least": 2, "near_means_within_angstrom": 0.35}, "Sn–Ca": {"least_angstrom": 4.13, "mean_angstrom": 4.18, "film_atoms": 2, "film_atoms_near_the_least": 2, "near_means_within_angstrom": 0.35}, "Sn–W": {"least_angstrom": 3.65, "mean_angstrom": 3.65, "film_atoms": 2, "film_atoms_near_the_least": 2, "near_means_within_angstrom": 0.35}}, "in_the_top_angstrom_of_a_cell_of_the_bare_face": "2 O", "area_angstrom2": 54.4, "film_principal_strains": [0.0623, -0.08], "angle_as_laid_between_film_shortest_in_plane_bond_and_face_shortest_repeat_degrees": 0.0, "k_mesh": [5, 3, 1], "electron_barrier_with_HSE06_edges_eV": 1.4, "ceramic_HSE06_gap_on_its_mesh_eV": 5.69, "barrier_range_over_the_middle_atoms_eV": 0.3, "barrier_definition": "The bulk's HSE06 conduction edge, lined up on the electrostatic potential at the slab's middle atoms, less the slab's r²SCAN+rVV10 Fermi level. The range is the span of those atoms' line-ups. That span is between single sites of a thin, relaxed slab, and isn't the mean's error. In 173 test designs the innermost atoms alone moved the mean by at most about 0.25 eV.", "bulk_HSE06_and_r2SCAN_edges_seconds_on_16_CPUs": 57, "crystals": ["CaWO₄ is indexed in I41/a, with a = 5.217 Å, c = 11.261 Å, as DFT relaxed it. It started from the Crystallography Open Database's entry 9009627, which PET-MAD relaxed first.", "Pt₃Sn is indexed in Pm-3m, with a = 4.010 Å, as DFT relaxed it. It started from the Crystallography Open Database's entry 1523555, which PET-MAD relaxed first."], "structure_relaxed_by_PET_MAD": {"cell_angstrom": [[5.217, 0.0, 0.0], [0.0, 10.433, 0.0], [0.0, 0.0, 31.241]], "elements": ["O", "O", "O", "O", "Ca", "Ca", "W", "W", "O", "O", "O", "O", "O", "O", "O", "O", "Ca", "Ca", "W", "W", "O", "O", "O", "O", "O", "O", "O", "O", "Ca", "Ca", "W", "W", "O", "O", "O", "O", "O", "O", "O", "O", "Ca", "Ca", "W", "W", "O", "O", "O", "O", "Pt", "Pt", "Pt", "Pt", "Pt", "Pt", "Sn", "Sn", "Pt", "Pt", "Pt", "Pt", "Pt", "Pt", "Sn", "Sn", "Pt", "Pt", "Pt", "Pt", "Pt", "Pt", "Sn", "Sn", "Pt", "Pt", "Pt", "Pt", "Pt", "Pt", "Sn", "Sn"], "positions_angstrom": [[4.069, 0.885, 5.5], [4.069, 6.101, 5.5], [1.153, 4.341, 5.501], [1.153, 9.557, 5.501], [2.61, 2.612, 6.505], [2.61, 7.829, 6.505], [0.002, 0.004, 6.503], [0.002, 5.221, 6.503], [4.304, 3.931, 7.402], [4.304, 9.147, 7.402], [0.915, 1.295, 7.402], [0.915, 6.512, 7.402], [3.473, 1.25, 8.287], [3.473, 6.466, 8.287], [1.745, 3.975, 8.285], [1.745, 9.191, 8.285], [0.001, 2.611, 9.237], [0.001, 7.827, 9.237], [2.61, 0.003, 9.245], [2.61, 5.219, 9.245], [3.867, 4.403, 10.221], [3.867, 9.62, 10.221], [1.349, 0.814, 10.221], [1.349, 6.03, 10.221], [1.356, 3.438, 11.182], [1.352, 8.627, 11.148], [3.855, 1.804, 11.149], [3.864, 6.997, 11.181], [-0.002, -0.003, 12.045], [0.002, 5.219, 12.103], [2.619, 2.623, 12.13], [2.596, 7.812, 12.125], [1.722, 1.407, 13.108], [1.752, 6.58, 13.126], [3.474, 3.856, 13.122], [3.48, 9.033, 13.102], [0.888, 3.944, 14.062], [0.88, 9.176, 13.926], [4.319, 1.265, 13.909], [4.346, 6.484, 14.071], [2.604, 0.001, 14.904], [2.607, 5.218, 14.99], [0.019, 2.54, 14.806], [-0.02, 7.89, 14.826], [1.147, 1.675, 15.831], [1.214, 7.168, 15.903], [4.01, 3.279, 15.883], [4.037, 8.74, 15.831], [8.266, 10.808, 18.789], [5.503, 15.891, 18.887], [6.534, 13.119, 18.909], [3.943, 18.313, 18.9], [5.664, 10.266, 18.741], [8.111, 15.63, 18.675], [3.989, 13.261, 18.246], [6.622, 18.241, 18.242], [5.386, 11.967, 21.102], [8.037, 17.185, 21.145], [4.235, 14.598, 21.09], [6.951, 9.424, 21.075], [8.001, 12.197, 21.131], [5.435, 17.454, 21.121], [6.824, 14.76, 21.046], [4.295, 9.53, 21.026], [8.031, 13.699, 23.426], [5.423, 18.916, 23.426], [4.118, 11.091, 23.426], [6.727, 16.308, 23.426], [5.423, 13.699, 23.426], [8.031, 18.916, 23.426], [6.727, 11.091, 23.426], [4.118, 16.308, 23.426], [8.031, 10.222, 25.741], [5.423, 15.438, 25.741], [6.727, 12.83, 25.741], [4.118, 18.046, 25.741], [5.423, 10.222, 25.741], [8.031, 15.438, 25.741], [4.118, 12.83, 25.741], [6.727, 18.046, 25.741]]}, "structure_relaxed_by_DFT": {"cell_angstrom": [[5.217, 0.0, 0.0], [0.0, 10.433, 0.0], [0.0, 0.0, 31.241]], "elements": ["O", "O", "O", "O", "Ca", "Ca", "W", "W", "O", "O", "O", "O", "O", "O", "O", "O", "Ca", "Ca", "W", "W", "O", "O", "O", "O", "O", "O", "O", "O", "Ca", "Ca", "W", "W", "O", "O", "O", "O", "O", "O", "O", "O", "Ca", "Ca", "W", "W", "O", "O", "O", "O", "Pt", "Pt", "Pt", "Pt", "Pt", "Pt", "Sn", "Sn", "Pt", "Pt", "Pt", "Pt", "Pt", "Pt", "Sn", "Sn", "Pt", "Pt", "Pt", "Pt", "Pt", "Pt", "Sn", "Sn", "Pt", "Pt", "Pt", "Pt", "Pt", "Pt", "Sn", "Sn"], "positions_angstrom": [[4.069, 0.885, 5.5], [4.069, 6.101, 5.5], [1.153, 4.341, 5.501], [1.153, 9.557, 5.501], [2.61, 2.612, 6.505], [2.61, 7.829, 6.505], [0.002, 0.004, 6.503], [0.002, 5.221, 6.503], [4.304, 3.931, 7.402], [4.304, 9.147, 7.402], [0.915, 1.295, 7.402], [0.915, 6.512, 7.402], [3.473, 1.25, 8.287], [3.473, 6.466, 8.287], [1.745, 3.975, 8.285], [1.745, 9.191, 8.285], [0.001, 2.611, 9.237], [0.001, 7.827, 9.237], [2.61, 0.003, 9.245], [2.61, 5.219, 9.245], [3.867, 4.403, 10.221], [3.867, 9.62, 10.221], [1.349, 0.814, 10.221], [1.349, 6.03, 10.221], [1.376, 3.444, 11.142], [1.378, 8.64, 11.084], [3.826, 1.791, 11.088], [3.83, 6.983, 11.14], [-0.004, -0.0, 12.023], [-0.004, 5.213, 12.112], [2.62, 2.614, 12.114], [2.584, 7.815, 12.109], [1.678, 1.417, 13.076], [1.715, 6.59, 13.1], [3.493, 3.844, 13.09], [3.528, 9.012, 13.063], [0.902, 3.932, 13.999], [0.935, 9.153, 13.786], [4.268, 1.282, 13.791], [4.318, 6.476, 14.006], [2.601, 0.003, 14.894], [2.595, 5.218, 15.031], [0.006, 2.524, 14.713], [-0.019, 7.904, 14.705], [1.099, 1.632, 15.744], [1.194, 7.238, 15.842], [4.005, 3.234, 15.816], [4.071, 8.782, 15.708], [8.234, 10.74, 18.558], [5.44, 15.835, 18.613], [6.472, 13.135, 18.645], [3.846, 18.326, 18.618], [5.621, 10.308, 18.502], [8.037, 15.64, 18.452], [3.913, 13.226, 18.109], [6.523, 18.234, 18.111], [5.397, 11.994, 20.888], [8.072, 17.215, 20.924], [4.271, 14.677, 20.889], [6.968, 9.519, 20.875], [8.015, 12.243, 20.859], [5.474, 17.493, 20.82], [6.851, 14.752, 20.816], [4.312, 9.517, 20.779], [8.069, 13.71, 23.195], [5.46, 18.927, 23.195], [4.156, 11.102, 23.195], [6.764, 16.318, 23.195], [5.46, 13.71, 23.195], [8.069, 18.927, 23.195], [6.765, 11.102, 23.195], [4.156, 16.318, 23.195], [8.069, 10.232, 25.51], [5.46, 15.449, 25.51], [6.764, 12.841, 25.51], [4.156, 18.057, 25.51], [5.46, 10.232, 25.51], [8.069, 15.449, 25.51], [4.156, 12.841, 25.51], [6.764, 18.057, 25.51]]}, "run_times": ["search of a film's placings with PET-MAD (80 atoms): 132 s on 16 vCPUs (AMD EPYC).", "r²SCAN+rVV10 relaxation of a slab, 5 runs (32 to 80 atoms): 88 to 293 s each on 16 vCPUs (AMD EPYC, Intel Xeon).", "r²SCAN+rVV10 levels of a slab (80 atoms): 63 s on 16 vCPUs (AMD EPYC)."]}